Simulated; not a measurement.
{"material": "amorphous SiO₂/largely crystalline HfO₂ with an oxide layer of 50% Ba and 50% P", "family": "dipole layers between amorphous silica and largely crystalline hafnia", "design": {"dopant": "P", "codopant": "Ba", "share": 50}, "added_cations_1e14_per_cm2": {"Ba": 3.63, "P": 3.63}, "method": "Learned potentials made this structure. NEP89 quenched the two films, and PET-MAD relaxed them, and then, with every mass set to 25 u, melted the middle of the stack at 5000 K, held it at 3200 K for 4.5 ps, cooled it to 1400 K in 9 ps and then to 100 K, and relaxed it. r²SCAN at 500 eV (PAW, Γ point, dipole correction) then relaxed it for up to 12 steps, towards 0.12 eV/Å. Atoms tagged 0 stayed where the potentials put them, and those tagged 2 moved as one body. The undoped stacks' and crystalline oxides' values were calculated beforehand in the DFT code, with the same PAW files. A threshold shift is the vacuum step of a blank, which is the same stack with a layer of HfO₂, less this stack's. In trials with P alone, no chain of bonds joined the silica to the hafnia in 3 of 16 cells. The shift of such a cell is that of two separate faces with the oxide between them, and not of a bonded gate stack.", "check_against_measurements": "This method missed its check: for six elements, differences between mean shifts were 0.32 V off, where 0.25 was allowed and predicting no change gives 0.44. That supports a large change's direction, and not its size. The other quantities are unchecked. No measured shift was compared for Ba. No measured shift was compared for P.", "limits": "There is no silicon channel, gate metal or fixed charge, and the layer was put at the interface by hand. The potentials have no explicit long-range electrostatics. PET-MAD's energies favour large dipoles more than r²SCAN's do, so it probably exaggerates differences between layers. The slab's free faces can set its gap. The melt's height is fixed by an assumed volume for each oxide, which the added thickness mostly repeats.", "note": "This is one small glass. Its step scatters from glass to glass by 0.6 to 1.2 V, depending on the layer, so only the mean of many is a prediction. A state's shares are as the DFT code divides it among the atoms, and another division would give other shares.", "zero_of_the_shifts": "The blank only adds HfO₂ to HfO₂, which should shift nothing, yet its vacuum step lies 0.26 ± 0.05 V from that of the stack with no layer, for an unknown cause. So the zero of these shifts is unsure by about that much, and those from the blank were mostly more negative than the measured ones.", "threshold_shift_of_all_cells_V": {"mean": -0.84, "standard_error": 0.082, "cells": 128, "mean_from_the_stack_with_no_layer": -0.575}, "r2SCAN": {"vacuum_step_hafnia_less_silica_eV": -0.732, "slab_gap_eV": 4.392, "highest_filled_state_shares": {"O": 0.95, "Si": 0.0, "Hf": 0.05, "Ba": 0.0, "P": 0.0}, "lowest_empty_state_shares": {"O": 0.49, "Si": 0.02, "Hf": 0.27, "Ba": 0.2, "P": 0.0}, "threshold_shift_V": -0.607, "largest_force_left_eV_per_angstrom": 0.216, "dopants": {"Ba": {"effective_coordination_number": 5.08, "oxygen_bond_angstrom": 2.683, "share_of_its_oxygens_on_Si": 0.3, "share_of_its_oxygens_on_Hf": 0.4}, "P": {"effective_coordination_number": 3.89, "oxygen_bond_angstrom": 1.539, "share_of_its_oxygens_on_Si": 0.25, "share_of_its_oxygens_on_Hf": 0.38}}, "Si_O_Si_bridges": 45, "oxygens_on_one_Si": 6, "O_O_bonds": 0}, "structure_from_the_learned_potentials": {"cell_angstrom": [10.5, 10.5, 30.0], "elements": "O Si O O O O Si O O O Si O O O Si O O Si O Si O Si O O O Si O Si Si O Si Si O O O O Si O O O O O Si O O O O O Si Si Si Si O O O O O O O O Si O O Si Si Si O O Si O Si O Hf O O O Hf Hf Hf O O O Hf Hf O O O Hf Hf O O Hf O O O O Hf O O Hf Hf Hf O O O O O O Hf O Hf O O O O O Hf O Hf Hf O Hf O Hf O O O O O O Hf O Hf O O O O O Hf Hf O O O O O Ba O O P O P O O Ba Ba O P O O P O O O O Ba O", "tags": "1010111101100101101110101000101111011100001000010010101001000001011011002222222111221221121211111221122211222111212121212121212122112212121112111111111111111111111111", "positions_angstrom": [[6.185, 3.388, 12.435], [9.276, 6.598, 8.812], [1.603, 10.034, 10.577], [2.996, 5.014, 5.094], [8.034, 3.746, 10.731], [9.312, 7.787, 12.61], [9.209, 1.336, 13.879], [3.103, 7.534, 16.57], [1.563, 6.036, 6.825], [8.752, 6.47, 10.364], [2.005, 9.835, 12.134], [9.256, 2.443, 7.379], [2.486, 1.594, 8.819], [9.573, 10.251, 13.567], [8.118, 1.306, 7.268], [5.633, 10.382, 10.36], [3.072, 3.161, 13.073], [5.619, 5.34, 8.366], [3.588, 1.061, 11.111], [2.796, 0.379, 9.805], [9.58, 2.518, 12.785], [3.418, 9.474, 7.348], [1.922, 0.72, 12.988], [8.483, 7.932, 8.293], [4.101, 4.245, 19.214], [4.455, 5.193, 5.797], [5.246, 6.572, 5.435], [1.819, 4.564, 6.162], [6.598, 1.82, 12.781], [4.248, 5.209, 7.455], [4.977, 10.15, 11.854], [1.281, 3.793, 10.152], [0.305, 6.383, 17.13], [8.872, 5.159, 12.719], [0.328, 7.123, 8.758], [6.016, 8.976, 12.349], [10.142, 8.72, 13.61], [2.53, 4.729, 10.288], [0.644, 3.569, 8.666], [4.739, 2.2, 7.512], [10.146, 8.079, 6.384], [4.772, 8.794, 6.773], [8.501, 6.549, 11.97], [6.522, 4.073, 7.846], [7.016, 1.912, 6.234], [3.622, 9.763, 8.951], [6.17, 6.789, 7.893], [5.688, 2.552, 10.092], [5.922, 2.996, 6.755], [5.887, 7.631, 6.52], [6.554, 1.182, 10.07], [8.675, 8.676, 6.868], [1.177, 8.737, 12.985], [8.685, 10.321, 6.916], [0.049, 4.382, 11.069], [0.257, 4.085, 6.059], [2.465, 3.141, 6.683], [6.92, 6.74, 12.341], [2.119, 8.528, 7.202], [7.323, 1.287, 8.683], [10.026, 3.853, 7.512], [3.101, 0.407, 6.616], [5.366, 3.873, 5.495], [6.395, 3.815, 10.814], [0.922, 7.451, 7.264], [9.257, 3.844, 11.845], [1.46, 2.37, 10.992], [9.201, 5.213, 7.913], [2.546, 2.03, 12.141], [5.748, 5.126, 10.025], [3.167, 1.871, 7.363], [7.318, 8.254, 6.03], [9.697, 2.585, 23.376], [8.342, 9.589, 24.836], [3.091, 6.085, 24.846], [8.342, 6.084, 24.838], [9.71, 6.084, 23.369], [7.04, 4.332, 24.475], [9.71, 9.586, 23.368], [9.447, 6.15, 21.159], [3.569, 9.33, 12.226], [6.906, 9.65, 21.007], [1.795, 7.834, 24.476], [7.047, 7.835, 24.468], [1.599, 6.104, 20.931], [8.283, 0.849, 22.886], [5.892, 2.587, 24.904], [0.148, 2.627, 19.511], [8.002, 7.856, 20.768], [3.034, 4.327, 22.895], [9.4, 4.381, 19.256], [1.787, 0.837, 24.483], [1.819, 1.124, 15.992], [4.162, 9.497, 21.112], [6.928, 6.054, 21.016], [1.227, 7.954, 19.253], [5.464, 9.738, 19.553], [0.64, 2.585, 24.906], [5.562, 4.333, 23.091], [5.431, 2.587, 19.686], [2.736, 4.377, 20.734], [4.458, 6.085, 23.374], [0.314, 4.332, 23.093], [5.902, 6.09, 24.896], [9.359, 0.932, 19.335], [6.89, 2.594, 21.076], [3.046, 7.837, 22.892], [5.561, 0.839, 23.092], [4.445, 2.586, 23.383], [1.643, 2.66, 20.961], [2.731, 0.873, 20.762], [4.169, 6.07, 21.194], [5.903, 9.584, 24.898], [8.956, 6.003, 15.506], [5.572, 7.837, 23.08], [1.363, 0.858, 19.275], [7.04, 0.838, 24.475], [9.427, 2.636, 21.233], [4.457, 9.587, 23.376], [0.145, 9.714, 19.47], [3.083, 2.588, 24.864], [2.62, 7.872, 20.785], [8.284, 4.326, 22.887], [8.073, 4.342, 20.757], [0.65, 6.089, 24.9], [1.613, 9.632, 21.042], [3.091, 9.588, 24.848], [4.172, 2.608, 21.261], [0.314, 0.839, 23.092], [3.032, 0.849, 22.897], [5.464, 5.952, 19.601], [6.602, 0.889, 19.183], [1.789, 4.332, 24.482], [8.334, 2.587, 24.855], [1.394, 4.421, 19.084], [0.324, 7.836, 23.083], [4.133, 0.911, 19.289], [8.297, 7.837, 22.882], [8.034, 0.874, 20.787], [0.132, 6.162, 19.399], [9.437, 9.577, 21.177], [0.65, 9.582, 24.899], [3.829, 7.529, 19.08], [9.204, 7.874, 19.135], [0.264, 2.438, 17.406], [7.699, 7.77, 16.843], [5.235, 6.457, 17.449], [6.601, 4.281, 19.22], [4.228, 7.628, 17.549], [5.289, 0.845, 12.974], [0.391, 1.16, 16.527], [0.962, 5.743, 14.802], [10.458, 10.346, 17.173], [3.341, 9.772, 15.225], [2.772, 5.654, 12.564], [6.824, 8.123, 14.521], [6.088, 7.716, 13.275], [4.923, 9.035, 17.471], [7.591, 1.561, 14.04], [10.385, 6.433, 15.63], [4.732, 7.116, 13.519], [7.418, 1.234, 11.472], [9.922, 1.571, 15.317], [10.332, 8.038, 15.107], [2.173, 4.241, 16.645], [6.435, 7.854, 19.351]]}, "structure_after_r2SCAN": {"cell_angstrom": [10.5, 10.5, 30.0], "elements": "O Si O O O O Si O O O Si O O O Si O O Si O Si O Si O O O Si O Si Si O Si Si O O O O Si O O O O O Si O O O O O Si Si Si Si O O O O O O O O Si O O Si Si Si O O Si O Si O Hf O O O Hf Hf Hf O O O Hf Hf O O O Hf Hf O O Hf O O O O Hf O O Hf Hf Hf O O O O O O Hf O Hf O O O O O Hf O Hf Hf O Hf O Hf O O O O O O Hf O Hf O O O O O Hf Hf O O O O O Ba O O P O P O O Ba Ba O P O O P O O O O Ba O", "tags": "1010111101100101101110101000101111011100001000010010101001000001011011002222222111221221121211111221122211222111212121212121212122112212121112111111111111111111111111", "positions_angstrom": [[6.141, 3.437, 12.421], [9.276, 6.598, 8.812], [1.626, 10.111, 10.588], [2.996, 5.014, 5.094], [7.996, 3.974, 10.772], [9.121, 8.125, 12.533], [9.229, 1.671, 13.812], [3.108, 9.017, 16.306], [1.563, 6.036, 6.825], [8.767, 6.572, 10.36], [2.024, 9.914, 12.153], [9.256, 2.443, 7.379], [2.486, 1.594, 8.819], [9.605, 10.608, 13.486], [8.118, 1.306, 7.268], [5.64, 10.438, 10.382], [3.157, 3.185, 13.05], [5.619, 5.34, 8.366], [3.585, 1.182, 11.069], [2.831, 0.401, 9.81], [9.558, 2.761, 12.654], [3.418, 9.474, 7.348], [1.956, 0.825, 12.975], [8.483, 7.932, 8.293], [4.013, 5.357, 18.98], [4.455, 5.193, 5.797], [5.246, 6.572, 5.435], [1.819, 4.564, 6.162], [6.622, 1.895, 12.737], [4.248, 5.209, 7.455], [5.039, 10.101, 11.873], [1.296, 3.86, 10.116], [0.375, 7.188, 17.057], [9.071, 5.424, 12.717], [0.328, 7.123, 8.758], [5.992, 8.857, 12.257], [10.049, 9.04, 13.483], [2.574, 4.754, 10.22], [0.644, 3.569, 8.666], [4.739, 2.2, 7.512], [10.146, 8.079, 6.384], [4.772, 8.794, 6.773], [8.508, 6.743, 11.955], [6.522, 4.073, 7.846], [7.016, 1.912, 6.234], [3.622, 9.763, 8.951], [6.17, 6.789, 7.893], [5.728, 2.621, 10.073], [5.922, 2.996, 6.755], [5.887, 7.631, 6.52], [6.558, 1.234, 10.068], [8.675, 8.676, 6.868], [1.059, 8.861, 12.873], [8.685, 10.321, 6.916], [0.07, 4.564, 10.953], [0.257, 4.085, 6.059], [2.465, 3.141, 6.683], [6.92, 6.662, 12.287], [2.119, 8.528, 7.202], [7.323, 1.287, 8.683], [10.026, 3.853, 7.512], [3.101, 0.407, 6.616], [5.366, 3.873, 5.495], [6.362, 3.909, 10.826], [0.922, 7.451, 7.264], [9.28, 4.108, 11.787], [1.414, 2.486, 11.015], [9.201, 5.213, 7.913], [2.568, 2.116, 12.075], [5.694, 5.177, 10.009], [3.167, 1.871, 7.363], [7.318, 8.254, 6.03], [9.616, 3.716, 23.156], [8.261, 10.719, 24.616], [3.01, 7.215, 24.626], [8.261, 7.215, 24.618], [9.629, 7.214, 23.149], [6.96, 5.463, 24.255], [9.629, 10.717, 23.147], [9.366, 7.255, 20.964], [3.579, 9.413, 12.214], [6.828, 10.742, 20.778], [1.714, 8.965, 24.256], [6.966, 8.966, 24.247], [1.55, 7.202, 20.725], [8.202, 1.979, 22.666], [5.811, 3.718, 24.684], [0.056, 3.708, 19.339], [7.956, 8.954, 20.544], [2.953, 5.458, 22.675], [9.323, 5.483, 19.064], [1.706, 1.967, 24.263], [1.811, 2.362, 15.971], [4.1, 10.661, 20.925], [6.838, 7.166, 20.81], [1.188, 9.026, 19.05], [5.401, 10.823, 19.344], [0.559, 3.716, 24.686], [5.482, 5.463, 22.871], [5.381, 3.7, 19.468], [2.662, 5.456, 20.539], [4.377, 7.216, 23.154], [0.233, 5.463, 22.873], [5.821, 7.221, 24.676], [9.291, 1.992, 19.135], [6.814, 3.717, 20.857], [2.965, 8.968, 22.672], [5.48, 1.97, 22.871], [4.364, 3.717, 23.163], [1.561, 3.75, 20.811], [2.681, 1.989, 20.549], [4.085, 7.241, 20.929], [5.822, 10.714, 24.677], [8.924, 6.436, 15.679], [5.492, 8.967, 22.86], [1.307, 1.999, 19.083], [6.959, 1.968, 24.255], [9.334, 3.738, 21.016], [4.376, 10.717, 23.155], [0.112, 10.796, 19.262], [3.002, 3.718, 24.644], [2.569, 8.997, 20.564], [8.203, 5.457, 22.667], [7.987, 5.462, 20.545], [0.569, 7.219, 24.68], [1.553, 10.748, 20.818], [3.01, 10.719, 24.628], [4.105, 3.73, 21.031], [0.233, 1.97, 22.872], [2.952, 1.979, 22.677], [5.39, 7.086, 19.382], [6.532, 2.006, 18.979], [1.708, 5.463, 24.262], [8.253, 3.718, 24.635], [1.32, 5.434, 18.941], [0.243, 8.966, 22.863], [4.065, 2.03, 19.039], [8.216, 8.968, 22.662], [7.953, 1.968, 20.566], [0.087, 7.232, 19.224], [9.356, 10.664, 20.958], [0.569, 10.713, 24.679], [3.83, 8.996, 18.843], [9.17, 8.913, 18.912], [0.016, 3.44, 17.206], [7.663, 8.523, 16.66], [5.016, 7.599, 17.26], [6.519, 5.422, 18.996], [4.216, 8.922, 17.296], [5.376, 0.83, 12.959], [0.374, 2.152, 16.445], [0.877, 6.28, 14.789], [10.605, 11.304, 17.109], [3.614, 11.373, 15.19], [2.513, 5.769, 12.494], [6.58, 7.978, 14.472], [5.971, 7.571, 13.173], [5.134, 10.197, 17.181], [7.6, 1.759, 14.021], [10.313, 6.976, 15.628], [4.644, 6.888, 13.229], [7.454, 1.322, 11.444], [9.945, 2.16, 15.16], [10.113, 8.506, 15.018], [2.322, 5.147, 16.682], [6.419, 8.929, 19.119]]}, "run_times": ["melt and quench of 2 cells with the learned potential PET-MAD, 64 runs (166 atoms): 2,567 to 7,205 s each on 4 vCPUs (AMD EPYC, Intel Xeon).", "r²SCAN relaxation, 128 runs (166 atoms): 124 to 1,775 s each on 16 vCPUs (AMD EPYC, Intel Xeon).", "HSE06 single point, 4 runs (166 atoms): 391 to 830 s each on 16 vCPUs (AMD EPYC)."]}